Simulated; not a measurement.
{"formula": "MgZn2N2", "space_group": "P-3m1", "property": "point defect", "of": {"defect": "Al on Mg's site"}, "method": {"name": "r²SCAN supercell at one k-point, searched from several starting structures in PBEsol, corrected for its size, and set against HSE06's band edges", "program": "VASP 6.6.1, with our DFT code for the band edges and the permittivity, and pydefect 0.10.1 for the correction"}, "notes": ["Charges from +1 to −1 were calculated, in a supercell of 90 atoms whose images lie 9.9 Å apart. There, at one mean-value k-point, away from Γ, VASP relaxed eight defect structures with PBEsol, and then, with r²SCAN, the best at each charge that the defect held. A relaxation stops, often at its first step in the second functional, once it is predicted to gain under 4 meV more in the first or 8 meV in the second, and that gain is counted. One that runs out of steps may have up to 50 meV left. The size correction (after Kumagai and Oba) uses a static permittivity of 18 to 59 by axis.", "Only the nearest neighbours are listed, so longer bonds may be left out."], "caution": "Some of these results are doubtful; see the notes after them.", "structure": {"cell": {"a": 3.309, "c": 5.73}, "sites": [["Mg", "1a", 0, 0, 0], ["Zn", "2d", "1/3", "2/3", 0.3476], ["N", "2d", "1/3", "2/3", 0.7665]], "relaxed_in": "r²SCAN", "starting_structure": "a calculated one from the Alexandria database"}, "values": {"host_band_gap_eV": 1.45, "stable_charges": [1, 0], "transition_levels": [{"charges": "+1/0", "above_valence_band_eV": 1.45, "below_conduction_band_eV": 0.0, "kind": "shallow donor"}], "formation_energy_with_fermi_level_at_valence_band_top_eV": {"+1": 0.93, "0": 2.38}, "formation_energy_with_fermi_level_in_mid_gap_eV": 1.65, "growth_for_these_energies": {"chemical_potentials_from_elements_at_0_K_eV": {"Al": -3.19, "Mg": -1.62}, "in_equilibrium_with": ["the phases into which the crystal would decompose, in its place", "elemental Zn", "solid Zn₃N₂ from the Materials Project", "solid Mg₃Zn₃N₄ from our own calculations", "solid AlN from the Materials Project"]}}, "ground_state": {"method": "r²SCAN", "program": "our DFT code", "energy_above_hull_meV_per_atom": 30, "magnetic_order": "none"}, "notes_on_the_results": {"notes": ["Aligned by the mean electrostatic potential, HSE06's valence-band top lies 0.64 eV below r²SCAN's, and its conduction-band bottom 0.10 eV above r²SCAN's, whose gap is 0.71 eV with the supercell's settings. Unless it is said below, a deep level stays put while those edges move, so its depth changes by that edge's shift.", "The level (+1/0) is shallow: no deeper state of its electron was found by a search that began in PBEsol, and a hydrogen-like model with a calculated band mass of 0.13 free-electron masses binds it by under 0.01 eV.", "At a charge of +1, it has 6 N at 2.17 to 2.22 Å and 6 Zn at 2.80 Å, where Mg had 6 N at 2.33 Å and 6 Zn at 2.76 Å.", "By these energies the crystal can't form from N₂ at 1000 K and 1 bar (−1.03 eV for N), so, of the growths that its competing phases allow, the one that needs the least of that gas is taken, whether or not it is the best. These energies put the crystal 30 meV per atom above its competing phases of other formulas, so it is taken as level with them, which narrows the chemical potentials' range or fixes them.", "At a charge of −1 the extra electrons spread widely from each of the search's usual starting structures that settled in PBEsol, whose conduction band lies too low. So three distorted starting structures were relaxed again at a k-point where that band lies 1.02 eV higher. None gave a settled structure with those electrons localised in the gap. A DX centre isn't ruled out.", "The remaining notes are on the crystal's structure and ground state.", "At its size, the gap in r²SCAN is typically 20 to 40% too narrow, by our tests, and can be under half the real one."], "on_the_method": {"known_error": "Twenty donors' levels were 0.15 eV from measured ones on average, but the seven deeper than 0.1 eV were 0.4 off and the worst 1.4; formation energies were 0.5 eV off for Schottky and Frenkel pairs, nearly all in halides, and a like calculation of neutral oxygen vacancies was 0.8 eV off."}}, "run_times": {"this_property": ["Our DFT code, r²SCAN single point (5 atoms, 196 k-points): 4 s on 4 vCPUs (AMD EPYC).", "Our DFT code, HSE06 single point (5 atoms, 320 k-points): 12 s on 16 vCPUs (AMD EPYC).", "Our DFT code, r²SCAN single point with band energies (5 atoms, 375 k-points, bands at 4 k-points): 5 s on 4 vCPUs (AMD EPYC).", "Our DFT code, r²SCAN DFPT Γ-point phonons, permittivity and Born charges with their ground state (5 atoms, 847 k-points, further k-points of its own for the field's response): 34 s on 4 vCPUs (Intel Xeon 6975P-C).", "pydefect, finite-size charge corrections, 7 runs: 2 to 3 s each on 4 vCPUs (AMD EPYC), summing to 15 s.", "Its runs, timed or not, include those on the perfect crystal, and any on an element, but not those behind its hull of competing phases."]}}